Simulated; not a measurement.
{"formula": "CoInTaSe3", "space_group": "P2_1/m", "property": "Bader charges", "method": {"name": "r²SCAN, with Bader's analysis of the density", "program": "our DFT code", "known_error": "In our tests on over 100 crystals, our DFT code's and VASP's mean charges of an element differed by 0.01 e in the median, and by about 0.3 e at most, in perchlorates, where our DFT code's match a calculation with all the electrons."}, "notes": ["Sites are numbered by element in the order of the structure's list, and are given only where an element's atoms differ by 0.05 e or more.", "A Bader charge is not an oxidation state: in a salt it's usually smaller, and in an alloy it also counts how the atoms share the space.", "Our own script averages the atoms' charges, and gives any maximum of the density on a bond between two like atoms of a non-metal or metalloid to those atoms.", "Electrons between the atoms, as in an electride, count as an atom's unless the density has a maximum there.", "The values leave out spin–orbit coupling.", "The remaining notes are on the crystal's structure and ground state.", "Without a U, r²SCAN can turn an insulating sulfide or selenide with moments into a metal, as r²SCAN did GaV₄S₈ in our tests, though most such metals had no gap in HSE06 either.", "r²SCAN can give a metal moments that are too large, or that the real one lacks, and can choose the wrong order.", "r²SCAN puts the magnetic metals Cr, Fe and Co too low in energy beside many of their compounds, so this crystal's energy above the hull may be too high."], "caution": "The crystal's structure or ground state is in some doubt; see the notes after the results.", "values": {"mean_charges_e": {"Co": 0.3, "In": 0.64, "Ta": 1.68, "Se": -0.88}, "charges_of_unlike_sites_e": {"Se1": -0.8, "Se2": -0.85, "Se3": -0.99}, "mean_basin_volumes_Å3": {"Co": 12.4, "In": 28.4, "Ta": 13.6, "Se": 27.2}}, "structure": {"cell": {"a": 8.251, "b": 3.582, "c": 9.915, "beta": 111.68}, "sites": [["Co", "2e", 0.0268, 0.25, 0.1094], ["In", "2e", 0.4679, 0.25, 0.7904], ["Ta", "2e", 0.9652, 0.25, 0.6833], ["Se", "2e", 0.1808, 0.25, 0.9413], ["Se", "2e", 0.2653, 0.25, 0.3346], ["Se", "2e", 0.833, 0.25, 0.3856]], "relaxed_in": "r²SCAN", "starting_structure": "a calculated one from the Alexandria database"}, "ground_state": {"method": "r²SCAN", "program": "our DFT code", "energy_above_hull_meV_per_atom": 113, "magnetic_order": "ferromagnetic", "kind_of_order_is_decided_in_this_method": false}, "notes_on_the_results": {"notes": ["The remaining notes are on the crystal's structure and ground state.", "The magnetic order is undecided, since the lowest states are too close to rank with confidence."]}, "run_times": {"this_property": ["Our DFT code, r²SCAN single point with Bader charges (12 atoms, 480 k-points, spin-polarised): 4.5 min on 16 vCPUs (Intel Xeon)."]}}